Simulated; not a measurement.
{"formula": "CoIrSb6", "space_group": "C2/m", "property": "band gap", "method": {"name": "HSE06, without phonons or spin–orbit coupling, but for the values that name the coupling", "program": "dft", "known_error": "In our tests on eight compounds of Cr, Fe, Co or Ni without moments, HSE06's gap was always wider than the measured one, by 0.5 to 2.3 eV, about as much as it lay above plain r²SCAN's."}, "notes": ["If this gap lies between the filled and the empty d levels of Co, HSE06 may overstate it, since in pyrite it sets such levels over 1 eV farther apart than GW does (Zhang and Jiang, 2021, Front. Chem. 9, 747972).", "The change that spin–orbit coupling makes to the gap is from HSE06 made self-consistent with it.", "The remaining notes are on the crystal's structure and ground state.", "r²SCAN puts the magnetic metals Cr, Fe and Co too low in energy beside many of their compounds, so one that has been made can seem unstable, most of all where that element is among its competing phases.", "The ground state's two gaps alone don't show whether spin–orbit coupling has inverted the bands."], "caution": "Some of these results are doubtful; see the notes after them.", "structure": {"cell": {"a": 12.962, "b": 9.204, "c": 9.195, "beta": 134.78}, "sites": [["Co", "4e", 0.25, 0.25, 0], ["Ir", "4f", 0.25, 0.25, 0.5], ["Sb", "4i", 0.1526, 0, 0.3112], ["Sb", "4i", 0.1586, 0, 0.9919], ["Sb", "8j", 0.0064, 0.337, 0.6623], ["Sb", "8j", 0.163, 0.3442, 0.1572]], "relaxed_in": "r²SCAN", "starting_structure": "a calculated one from the Alexandria database"}, "values": {"band_gap_eV": 0.46, "gap_type": "direct", "valence_top_at": "Γ", "conduction_bottom_at": "Γ", "least_direct_gap_eV": 0.46, "band_gap_with_spin_orbit_eV": 0.46, "least_direct_gap_with_spin_orbit_eV": 0.46}, "ground_state": {"method": "r²SCAN", "program": "dft", "energy_above_hull_meV_per_atom": 7, "band_gap_eV": 0.1, "band_gap_with_spin_orbit_eV": 0.11, "magnetic_order": "none"}, "notes_on_the_results": {"notes": ["In so narrow a gap the coupling may have inverted the bands, which this calculation doesn't check."]}, "run_times": {"this_property": ["HSE06 single point with band energies, 6 runs (16 atoms): from 39 s (3×3×3 k-mesh, bands at 6 k-points) to 67 s (3×3×3 k-mesh, bands at 5 k-points) on 16 vCPUs (Intel Xeon), summing to 5.2 min.", "HSE06+SOC single point (16 atoms, 3×3×3 k-mesh): 2.9 min on 32 vCPUs (Intel Xeon).", "HSE06+SOC single point with band energies (16 atoms, 3×3×3 k-mesh, bands at 6 k-points): 4.2 min on 32 vCPUs (Intel Xeon).", "Together these used 5.2 vCPU-hours."]}}